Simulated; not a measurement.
{"formula": "ZnGaON", "space_group": "Pmc2_1", "property": "surface energy and band edges", "of": {"face": "(0 1 1)", "terminations": ["O, with Ga at 0.74 Å beneath it as cut", "Zn, with O at 0.20 Å beneath it as cut"]}, "method": {"name": "r²SCAN on a slab", "program": "dft"}, "notes": ["The cut breaks 8.2 Zn–O (2.07 Å), 4.1 Ga–O (1.93 Å) and 4.1 Zn–N (1.98 Å) bonds per nm², for the two new faces together.", "The slab's two sides differ, so its energy and stress are their means, and any pair of numbers is in the order of the terminations.", "The slab is bare and stoichiometric. A learned potential (PET-OMat) chose its cut.", "The remaining notes are on the crystal's structure and ground state.", "The gap of an oxide of Zn, Cd, In or tetravalent Sn in r²SCAN is often half the real one."], "caution": "Some of these results are doubtful; see the notes after them.", "values": {"mean_surface_energy_J_per_m2": null, "ionisation_energy_eV": null, "electron_affinity_eV": null}, "structure": {"cell": {"a": 3.203, "b": 5.593, "c": 5.199}, "sites": [["Zn", "2a", 0, 0.1532, 0], ["Ga", "2b", 0.5, 0.329, 0.4868], ["O", "2b", 0.5, 0.3481, 0.8582], ["N", "2a", 0, 0.1821, 0.3791]], "relaxed_in": "r²SCAN", "starting_structure": "a calculated one from the Open Quantum Materials Database", "slab": {"atoms": 40, "thickness_A": 19.0, "surface_cell": {"a": 3.2, "b": 7.64, "gamma": 90.0}}}, "ground_state": {"method": "r²SCAN", "program": "dft", "energy_above_hull_meV_per_atom": 42, "magnetic_order": "none"}, "notes_on_the_results": {"notes": ["As cut, the slab has an electric field inside, from a polar cut or from charge that passes between its sides, and it wasn't relaxed. Another termination of this face needn't have one. Such a field tilts a slab's levels, and makes its energy depend on its thickness. So its figures are unreliable, and none is given as a value.", "The remaining notes are on the crystal's structure and ground state.", "The crystal lies 42 meV per atom above another structure of this formula, one from our own calculations in space group P3m1."], "on_the_method": {"known_error": "None applies, since it gives no value."}}, "run_times": {"this_property": ["The learned potential PET-OMat, first guess at the structure, which DFT may not use (8 atoms): 15 s on 4 vCPUs (AMD EPYC).", "The learned potential PET-OMat, screening and relaxations of candidate slabs, 4 runs (at most 128 atoms): from 41 s (1 face) to 3.5 min (13 faces) on 16 vCPUs, summing to 6.0 min.", "r²SCAN relaxation in a fixed cell, 7 runs (cell with vacuum): from 12 s (24 atoms, 20 k-points, 4 steps) to 3.7 min (80 atoms, 30 k-points, 5 steps) on 16 vCPUs (Intel Xeon), summing to 7.0 min.", "r²SCAN single point, 10 runs: from 10 s (8 atoms, 147 k-points) to 64 s (32 atoms, 16 k-points, cell with vacuum) on 4 vCPUs (Intel Xeon), summing to 4.5 min.", "r²SCAN single point, 15 runs: from 23 s (48 atoms, 12 k-points, cell with vacuum) to 8.3 min (80 atoms, 72 k-points, cell with vacuum) on 16 vCPUs (Intel Xeon), summing to 34 min.", "r²SCAN single point with band energies, 2 runs (cell with vacuum): 38 s (32 atoms, 28 k-points, bands at 37 k-points) and 47 s (48 atoms, 16 k-points, bands at 22 k-points) on 16 vCPUs (Intel Xeon).", "r²SCAN single point with band energies (8 atoms, 108 k-points, bands at 1 k-point): 7 s on 4 vCPUs (Intel Xeon).", "HSE06 single point with band energies (8 atoms, 108 k-points, bands at 1 k-point): 12 s on 16 vCPUs (Intel Xeon).", "HSE06 single point, 3 runs (cell with vacuum): from 64 s (24 atoms, 12 k-points) to 4.2 min (48 atoms, 12 k-points) on 16 vCPUs (Intel Xeon), summing to 6.3 min.", "Together these used 15 vCPU-hours.", "These runs were for 6 cuts of its faces together."]}}